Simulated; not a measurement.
{"formula": "CaMgAg", "space_group": "Pnma", "property": "surface energy and work function", "of": {"face": "(1 0 0)", "termination": "Ca, with Mg at 0.76 Å beneath it as cut"}, "method": {"name": "r²SCAN on a slab", "program": "dft", "known_error": "In our r²SCAN tests, work functions were 0.2 eV too low on average and up to 0.7 (37 faces of 16 crystals), and five elements' mean surface energies within 21% of measurement; compounds' are untested."}, "notes": ["The surface stress is rough: in our test on one face of a metal, it went from 0.8 to 1.9 N/m with the mesh and the thickness.", "The slab is bare and stoichiometric. A learned potential (PET-OMat) chose its cut and starting positions, from which r²SCAN relaxed it. A reconstruction may have been missed, and no other thickness was tried."], "structure": {"cell": {"a": 7.528, "b": 4.453, "c": 8.883}, "sites": [["Ca", "4c", 0.0358, 0.25, 0.1762], ["Mg", "4c", 0.1374, 0.25, 0.5593], ["Ag", "4c", 0.2651, 0.25, 0.8714]], "relaxed_in": "r²SCAN", "starting_structure": "a calculated one from the Materials Cloud three-dimensional crystals database, as copied in the data set Massive Atomic Diversity", "slab": {"atoms": 24, "thickness_A": 15.1, "surface_cell": {"a": 4.45, "b": 8.88, "gamma": 90.0}}}, "values": {"surface_energy_J_per_m2": 0.83, "work_function_eV": 2.81, "tensile_surface_stress_averaged_over_directions_N_per_m": 0.8, "outer_atoms_move_out_from_slab_middle_A": {"Ca": -0.13}}, "ground_state": {"method": "r²SCAN", "program": "dft", "energy_above_hull_meV_per_atom": 0, "magnetic_order": "none"}, "notes_on_the_results": {"notes": ["The cut breaks 15.2 Ca–Mg (3.49 to 3.66 Å), 10.1 Ca–Ag (3.20 Å), 5.1 Ca–Ca (3.88 Å), 5.1 Mg–Ag (2.87 Å) and 5.1 Mg–Mg (3.22 Å) bonds per nm², for the two new faces together.", "Another cut of this face gives 0.87 J/m²."]}, "run_times": {"this_property": ["The learned potential PET-OMat, first guess at the structure, which DFT may not use (12 atoms): 6 s on 4 vCPUs (Intel Xeon).", "The learned potential PET-OMat, screening and relaxations of candidate slabs, 3 runs (at most 112 atoms): from 26 s (1 face) to 2.5 min (13 faces) on 16 vCPUs (Intel Xeon), summing to 3.5 min.", "r²SCAN relaxation in a fixed cell, 5 runs (24 atoms, cell with vacuum): from 30 s (45 k-points, 3 steps) to 53 s (45 k-points, 4 steps) on 16 vCPUs (AMD EPYC), summing to 3.2 min.", "r²SCAN single point, 8 runs: from 22 s (12 atoms, 819 k-points) to 78 s (24 atoms, 91 k-points, cell with vacuum) on 16 vCPUs (AMD EPYC), summing to 5.8 min.", "Together these used 3.3 vCPU-hours.", "These runs were for 5 cuts of its faces together."]}}